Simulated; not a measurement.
{"formula": "Hf6MnSe2", "space_group": "P-62m", "property": "magnetocrystalline anisotropy and orbital moments", "method": {"name": "r²SCAN with spin–orbit coupling, in the projected form, by second variation, summed by tetrahedra", "program": "dft", "known_error": "On 20 ferromagnetic metals in our tests, given their measured structures and orders, it had the measured easy direction for 16 and the anisotropy constant within a factor of two for 10, but another order can reverse its sign. r²SCAN has no unique form for spins that can tilt. On 60 random magnets with small cells, in the DFT code but with smearing, older PAW data and coarser k-meshes, the spin–orbit part in its multicollinear form, which we trust less, differed from the projected form's by a median of 21%, and had the other sign for 6. In the projected form, second variation came within 10% of self-consistent runs for 56 of the 58 of those that had both."}, "notes": ["With so heavy an element, second variation can be a third off a self-consistent result.", "The anisotropy is for 0 K, and includes the dipolar energy. We haven't tested the orbital moments against measurements.", "An element's sites are numbered as they come in the structure.", "The remaining notes are on the crystal's structure and ground state.", "r²SCAN can give a metal moments that are too large, or that the real one lacks, and can choose the wrong order."], "structure": {"cell": {"a": 7.443, "c": 3.545}, "sites": [["Hf", "3f", 0.4117, 0, 0], ["Hf", "3g", 0.753, 0, 0.5], ["Mn", "1a", 0, 0, 0], ["Se", "2d", "1/3", "2/3", 0.5]], "relaxed_in": "r²SCAN", "starting_structure": "a calculated one from the Open Quantum Materials Database"}, "values": {"anisotropy_constant_MJ_per_m3": -1.86, "anisotropy_energy_meV_per_magnetic_atom": -2.0, "easy_plane_at_right_angles_to": "c", "direction_is_clear_of_the_k_point_error": true, "spin_magnetisation_T": 0.13, "orbital_moments_μB": {"spins along c": {"Hf1": 0.0, "Hf2": -0.02, "Mn": -0.005}, "spins along a": {"Hf1": 0.003, "Hf2": -0.013, "Mn": -0.024}}}, "ground_state": {"method": "r²SCAN", "program": "dft", "energy_above_hull_meV_per_atom": 111, "magnetic_order": "ferromagnetic"}, "notes_on_the_results": {"notes": ["Spin–orbit coupling is added to the collinear state by second variation. In r²SCAN the spin moments within atomic spheres are Hf2 −0.06, Mn 2.06 μB.", "The spins lie in the plane at right angles to c. Along c they cost 1.97 meV per magnetic atom more, so K = −1.86 MJ/m³, to within about 0.13 from the k-points and how they are summed.", "In meV per magnetic atom, the energy along a less that along c is made of −2.05 from spin–orbit coupling in second variation with smearing, +0.07 from removing the smearing and +0.01 from the dipolar fields between the atoms (without a sample's shape). Half the change in each element's spin–orbit energy is Hf −2.18, Mn +0.06, Se −0.04. That splits what two elements cause together equally between them, and would add up to the first part if second order were exact.", "Orbital moments are means over a site's atoms, projected on orthogonalised (Löwdin) atomic orbitals, in second variation, and positive where parallel to the atom's spin.", "The anisotropy field 2|K|/M would be 37.1 T, but no field, magnetic hardness or energy product is given as a value where μ₀M is under 0.2 T.", "The dipolar part is summed over the spin density of the run without spin–orbit coupling. It leaves out each atom's field on itself, taking an atom to be all the points that lie nearest to it. With touching spheres as the atoms, it would be +0.00 meV per magnetic atom, in place of +0.01.", "In its projected form, r²SCAN sees the spin density only along the direction that is being tested, so a tilt of the spins away from that direction has no exchange field.", "The finest k-mesh has 2,200 points. The directions' energies are summed on it by tetrahedra, which have no smearing but converge more slowly with the k-mesh. The density, the spin and orbital moments and the elements' shares have a Gaussian smearing of 0.1 eV. The PAW data and the cutoff, of 528 eV, are the defaults of the DFT code."]}, "run_times": {"this_property": ["r²SCAN single point (9 atoms, 275 k-points, spin-polarised): 56 s on 4 vCPUs (Intel Xeon).", "NumPy and SciPy, dipolar sum over the spin density: 7 s on 4 vCPUs (Intel Xeon).", "r²SCAN single point with force-theorem magnetic anisotropy, continued from the converged state (9 atoms, 275 k-points, 2,200-point k-mesh for the non-self-consistent bands, spin-polarised): 6.2 min on 4 vCPUs (Intel Xeon).", "Together these used 29 vCPU-minutes."]}}